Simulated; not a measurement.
{"formula": "C26H28Cl2CuN4Se4", "space_group": "P-1", "property": "band gap", "method": {"name": "HSE06, without phonons or spin–orbit coupling", "program": "dft", "known_error": "In our tests on 44 magnetic insulators of 3d metals, HSE06 missed the measured gap, mostly an edge of absorption, by 0.7 eV on average, and was usually too wide."}, "notes": ["Whether the gap is direct is judged in the zone of the magnetic cell, which is twice as large as the crystal's primitive cell and folds its bands.", "Excitations within a partly filled d shell can absorb light far below this gap.", "The remaining notes are on the crystal's structure and ground state.", "r²SCAN binds monovalent Cu in halides too weakly against divalent Cu and the metal, by 0.3 to 0.5 eV for each Cu atom in our tests against measurement. So it makes the real CuCl, CuBr and CuI unstable, and halides with less Cu too stable.", "r²SCAN+rVV10 can choose the wrong magnetic order, or give one to a crystal that really has none."], "values": {"band_gap_eV": 2.81, "gap_type": "indirect, but nearly direct", "least_direct_gap_eV": 2.83, "sizes_of_the_largest_moments_within_atomic_spheres_μB": {"Cu": 0.66}}, "structure": {"cell": {"a": 8.041, "b": 8.545, "c": 11.649, "alpha": 88.51, "beta": 79.91, "gamma": 62.8}, "sites": [["N", "2i", 0.1117, 0.155, 0.9409], ["N", "2i", 0.3918, 0.3595, 0.515], ["H", "2i", 0.0701, 0.6519, 0.367], ["H", "2i", 0.1084, 0.1113, 0.7686], ["H", "2i", 0.113, 0.5471, 0.5658], ["H", "2i", 0.1621, 0.9206, 0.3434], ["H", "2i", 0.2528, 0.3088, 0.6948], ["H", "2i", 0.2596, 0.4187, 0.051], ["H", "2i", 0.2565, 0.1667, 0.385], ["H", "2i", 0.3294, 0.4643, 0.8414], ["H", "2i", 0.3499, 0.5135, 0.2011], ["H", "2i", 0.4025, 0.7687, 0.3458], ["H", "2i", 0.3479, 0.727, 0.7576], ["H", "2i", 0.4138, 0.9444, 0.1522], ["H", "2i", 0.4223, 0.1469, 0.172], ["H", "2i", 0.4926, 0.002, 0.3526], ["Cu", "1a", 0, 0, 0], ["C", "2i", 0.1512, 0.2385, 0.0193], ["C", "2i", 0.1449, 0.1822, 0.8274], ["C", "2i", 0.2054, 0.5468, 0.3806], ["C", "2i", 0.2229, 0.2925, 0.7875], ["C", "2i", 0.23, 0.3512, 0.9863], ["C", "2i", 0.229, 0.4884, 0.4915], ["C", "2i", 0.2676, 0.3771, 0.8685], ["C", "2i", 0.2902, 0.9012, 0.3744], ["C", "2i", 0.3501, 0.0414, 0.3347], ["C", "2i", 0.3515, 0.068, 0.2052], ["C", "2i", 0.3601, 0.4696, 0.2892], ["C", "2i", 0.4627, 0.7134, 0.5731], ["C", "2i", 0.47, 0.6631, 0.6878], ["Se", "2i", 0.0858, 0.1994, 0.1799], ["Se", "2i", 0.2276, 0.9006, 0.544], ["Cl", "2i", 0.2964, 0.7651, 0.9942]], "relaxed_in": "r²SCAN+rVV10", "starting_structure": "a measured one from the Crystallography Open Database"}, "ground_state": {"method": "r²SCAN+rVV10", "program": "dft", "energy_above_hull_meV_per_atom": 229, "band_gap_eV": 1.45, "magnetic_order": "antiferromagnetic"}, "notes_on_the_results": {"notes": ["The remaining notes are on the crystal's structure and ground state.", "Its volume ends 5% smaller than in the measured structure from which it began. The calculation leaves out thermal and zero-point expansion.", "The spins lie 8.0 Å or more apart and hardly couple, so they would be paramagnetic at all but the lowest temperatures."]}, "run_times": {"this_property": ["HSE06 single point with band energies (130 atoms, 4 k-points, bands at 3 k-points, spin-polarised): 3.6 min on 32 vCPUs (Intel Xeon)."]}}